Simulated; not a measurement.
{"formula": "Sr3Ga3SbSi2O14", "space_group": "P321", "property": "point defect", "of": {"defect": "Mn on Ga's site"}, "method": {"name": "r²SCAN supercell at one k-point, searched from several starting structures in PBEsol, corrected for its size, and set against HSE06's band edges", "program": "VASP 6.6.1, with our DFT code for the band edges and the permittivity, and pydefect 0.10.1 for the correction", "known_error": "Twenty-nine levels of Ti to Cu, nearly all in tetrahedral semiconductors, were 0.2 eV from measured ones on average, but both in gaps of over 3.5 eV were 0.8 too high; formation energies were 0.5 eV off for Schottky and Frenkel pairs, nearly all in halides, and a like calculation of neutral oxygen vacancies was 0.8 eV off."}, "notes": ["Charges from +4 to −4 were calculated, in a supercell of 69 atoms whose images lie 9.7 Å apart. There, at one mean-value k-point, away from Γ, VASP relaxed 55 defect structures with PBEsol, and then, with r²SCAN, the best at each charge that the defect held. A relaxation stops, often at its first step in the second functional, once it is predicted to gain under 4 meV more in the first or 8 meV in the second, and that gain is counted. One that runs out of steps may have up to 50 meV left. The size correction (after Kumagai and Oba) uses a static permittivity of 10.7 to 16.2 by axis.", "The remaining notes are on the crystal's structure and ground state.", "The gap in r²SCAN is typically 20 to 30% too narrow, by our tests."], "values": {"host_band_gap_eV": 5.51, "stable_charges": [2, 1, 0, -1, -3], "further_charges_may_be_stable": true, "transition_levels": [{"charges": "+2/+1", "above_valence_band_eV": 0.78, "below_conduction_band_eV": 4.73}, {"charges": "+1/0", "above_valence_band_eV": 2.61, "below_conduction_band_eV": 2.9}, {"charges": "0/-1", "above_valence_band_eV": 3.96, "below_conduction_band_eV": 1.55}, {"charges": "-1/-3", "above_valence_band_eV": 5.38, "below_conduction_band_eV": 0.13}], "formation_energy_with_fermi_level_at_valence_band_top_eV": {"+4": -2.54, "+2": -3.08, "+1": -2.3, "0": 0.31, "-1": 4.27, "-2": 10.24, "-3": 15.04, "-4": 20.71}, "formation_energy_with_fermi_level_in_mid_gap_eV": 0.31, "growth_for_these_energies": {"favours_the_defect": "most", "chemical_potentials_from_elements_at_0_K_eV": {"Mn": -1.98, "Ga": -2.34}, "in_equilibrium_with": ["solid SrSb₂O₆ from the Materials Project", "solid Mn₃O₄", "solid SrMn₇O₁₂ from the Materials Project", "solid Sr₂Sb₂O₇ from the Materials Project", "solid SrSiO₃ from the Materials Project"]}, "unpaired_electrons": {"+2": 2, "+1": 3, "0": 4, "-1": 5, "-3": 5}, "capture_of_a_carrier": {"charge_before": 1, "captures": "electron", "zero_phonon_line_eV": 2.9, "relaxation_energy_eV": 1.42, "mean_phonon_energy_meV": 79, "huang_rhys_factor": 17.9, "classical_barrier_to_nonradiative_capture_eV": 0.39, "emission_peak_if_radiative_eV": 1.48, "emission_width_at_300_K_eV": 0.83}}, "structure": {"cell": {"a": 8.286, "c": 5.091}, "sites": [["Sr", "3e", 0.4324, 0, 0], ["Ga", "3f", 0.7493, 0, 0.5], ["Sb", "1a", 0, 0, 0], ["Si", "2d", "1/3", "2/3", 0.4674], ["O", "2d", "1/3", "2/3", 0.7812], ["O", "6g", 0.094, 0.2223, 0.7711], ["O", "6g", 0.1681, 0.6952, 0.3348]], "relaxed_in": "r²SCAN", "starting_structure": "a calculated one from the Materials Cloud three-dimensional crystals database, as copied in the data set Massive Atomic Diversity"}, "ground_state": {"method": "r²SCAN", "program": "our DFT code", "energy_above_hull_meV_per_atom": 0, "magnetic_order": "none"}, "notes_on_the_results": {"notes": ["Aligned by the mean electrostatic potential, HSE06's valence-band top lies 0.83 eV below r²SCAN's, and its conduction-band bottom 0.33 eV above r²SCAN's, whose gap is 4.35 eV with the supercell's settings. These values leave out spin–orbit coupling, which hardly changes the ground state's gap. Unless it is said below, a deep level stays put while those edges move, so its depth changes by that edge's shift.", "The level (−1/−3) takes more than one electron at once (negative U), and there the charge −2 lies 0.58 eV higher.", "At a charge of +2, with two unpaired electrons and 89% of the atoms' spin on one Mn, it has 4 O at 1.74 to 1.79 Å, where Ga had 4 O at 1.83 to 1.86 Å. At a charge of +1, with three unpaired electrons and 92% of the atoms' spin on one Mn, it has 6 O at 1.84 to 2.17 Å, where Ga had 4 O at 1.83 to 1.86 Å, and lies 0.3 Å off the site. At a charge of 0, with four unpaired electrons and 95% of the atoms' spin on one Mn, it has 4 O at 1.85 to 2.01 Å, where Ga had 4 O at 1.83 to 1.86 Å, and lies 0.3 Å off the site. At a charge of −1, with five unpaired electrons and 95% of the atoms' spin on one Mn, it has 4 O at 1.98 to 2.01 Å, where Ga had 4 O at 1.83 to 1.86 Å. At a charge of −3, with five unpaired electrons and 95% of the atoms' spin on one Mn, it has 4 O at 2.00 to 2.08 Å, where Ga had 4 O at 1.83 to 1.86 Å, and one O atom has moved 1.0 Å off its site.", "At a charge of +1 the defect can capture an electron from the conduction-band bottom, which frees 2.90 eV. The atoms then move, by 2.8 amu^½ Å in mass-weighted distance, and give 1.42 eV to phonons, so the emission peaks at 1.48 eV. Of that relaxation, 0.46 eV is the correction for the cell's size, mostly for the ions' polarisation beyond it. The motion and its forces are only those within the cell. By the forces that set off that motion, the phonons' mean energy is 79 meV, and so the Huang–Rhys factor is 18. That makes the band 0.79 eV wide at half its height in the cold, and 0.83 eV at 300 K. The two states' parabolas cross 0.39 eV up, which is the classical barrier to capture without light. Any error in HSE06's gap passes into these energies. Stiff modes rule the phonons' mean energy, so the Huang–Rhys factor is a lower bound. This isn't the light of a transition within Mn's own d or f shells, which wasn't calculated. The electron is taken from its band's edge, though by this method it first traps itself in this crystal, by 0.32 eV, which would lower the zero-phonon line by as much. In our tests in GaN, this method's emission peaks were 0.15 to 0.9 eV too low.", "At a charge of −4 at least one starting structure didn't settle, or rearranged the whole cell, and is left out. Where Mn has a partly filled d or f shell, its levels are less sure, since r²SCAN misplaces such a shell. At a charge of +4 a state with four unpaired electrons lay lowest in PBEsol, but had some of its charge in a band. So the one that was kept, with no unpaired electrons, may be an excited state, and that charge more stable than it seems. That near the conduction-band bottom, and at so high a charge, (−1/−3) may not lie in the gap at all, given the error of the correction for the cell's size.", "O₂ is taken as no richer than at 1000 K and 1 bar, and all else is at 0 K. Elemental Mn is taken as antiferromagnetic, body-centred cubic δ-Mn. That came out below α-Mn, the real form at room temperature, in the collinear magnetic orders that we calculated. With the Fermi level less than 2.30 eV above the valence-band top, or less than 1.24 eV below the conduction-band bottom, its energy is below zero, so it would form until it had pushed the Fermi level back.", "At a charge of +4 and −4, where it isn't stable, the last carriers may be the band's own, which only so small a cell holds near the defect. The size correction reaches 2.2 eV, so the energy at a charge of +4 and −4 is less sure. The level (+2/+1) lies inside r²SCAN's own valence band, and would leave the gap if it moved with that edge to HSE06's. The level (−1/−3) lies inside r²SCAN's own conduction band, and would leave the gap if it moved with that edge to HSE06's. By this method, the last hole at a charge of +2 is bound hardly more deeply, if at all, than one that traps itself in the perfect crystal, which gains 1.07 eV with its self-interaction avoided. So it may belong or pass to the host, and that charge may not be stable. By this method, the last electron at a charge of −3 is bound hardly more deeply, if at all, than one that traps itself in the perfect crystal, which gains 0.32 eV with its self-interaction avoided. So it may belong or pass to the host, and that charge may not be stable. Only the nearest neighbours are listed, so longer bonds may be left out. HSE06 often makes so wide a gap too narrow, by a few tenths of an eV or, in the widest, by over 2 eV, so levels may lie further from one edge or both than is given, and one just inside the true gap may be missed. The edges' error also passes into the formation energies of charged states, and of those with a shallow or localised carrier."]}, "run_times": {"this_property": ["Our DFT code, r²SCAN single point (23 atoms, 36 k-points): 17 s on 4 vCPUs (AMD EPYC).", "Our DFT code, HSE06 single point with band energies (23 atoms, 36 k-points, bands at 2 k-points): 90 s on 16 vCPUs (AMD EPYC).", "Our DFT code, r²SCAN single point with band energies (23 atoms, 72 k-points, bands at 4 k-points): 17 s on 4 vCPUs (AMD EPYC).", "Our DFT code, r²SCAN DFPT Γ-point phonons, permittivity and Born charges with their ground state (23 atoms, 36 k-points, further k-points of its own for the field's response): 61 s on 16 vCPUs (AMD EPYC).", "pydefect, finite-size charge corrections, 59 runs: 2 to 4 s each on 4 vCPUs, summing to 2.2 min.", "Its runs, timed or not, include those on the perfect crystal, and any on an element, but not those behind its hull of competing phases."]}}